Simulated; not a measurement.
{"formula": "Sr5Ga2As", "space_group": "I4/mcm", "property": "magnetic moments under pressure", "method": {"name": "r²SCAN, from cells of slightly less and more volume with the shape and atoms relaxed, at 0 K", "program": "dft", "known_error": "In our tests of r²SCAN on three strongly magnetic metals, the net moment's fall with pressure was within 12% of the measured one in two of them, but three times too small in YFe₂, and in 29 crystals whose d ln m/d ln V was 1 or more, another meta-GGA found no magnetic order in half, and typically differed by a factor of two in the rest."}, "caution": "The crystal's structure or ground state is in some doubt; see the notes after the results.", "values": {"log_moment_slope_with_log_volume": -0.14, "hydrostatic_bulk_modulus_GPa": 29.2}, "structure": {"cell": {"a": 8.319, "c": 15.328}, "sites": [["Sr", "4c", 0, 0, 0], ["Sr", "16l", 0.1763, 0.6763, 0.1449], ["Ga", "8h", 0.3925, 0.8925, 0], ["As", "4a", 0, 0, 0.25]], "relaxed_in": "r²SCAN", "starting_structure": "a guess, made by putting other elements into a known structure and scaling its cell"}, "ground_state": {"method": "r²SCAN", "program": "dft", "energy_above_hull_meV_per_atom": 53, "magnetic_order": "ferromagnetic", "kind_of_order_is_decided_in_this_method": false}, "notes_on_the_results": {"notes": ["With 2% less and more volume (steps of 0.02 in ln V), and the shape and atoms relaxed, in the same magnetic order, the pressure changes by +0.61 and −0.56 GPa, which is a bulk modulus of 29.2 GPa. Each 1% of volume changes a by 0.25% and c by 0.49%.", "The integral of the spin density's size, which is 0.30 μB per atom, changes by +0.16% when squeezed and by −0.38% when stretched, so d ln m/d ln V is −0.14. The net moment changes by +0.006 and −0.011 μB per formula unit.", "The remaining notes are on the crystal's structure and ground state.", "The magnetic order is undecided, since the lowest states are too close to rank with confidence. DFT often gives a metal weak moments that the real one lacks, so this one's may not be real."]}, "run_times": {"this_property": ["r²SCAN relaxation in a fixed cell, 7 runs (16 atoms, 200 k-points, spin-polarised): from 31 s (1 step) to 78 s (4 steps) on 16 vCPUs (Intel Xeon), summing to 5.6 min."]}}